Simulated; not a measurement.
{"formula": "Li3SmSb2", "space_group": "P-3m1", "property": "vacancy", "of": {"defect": "Sb vacancy", "charge": 0}, "method": {"name": "r²SCAN supercell, relaxed in a fixed cell", "program": "our DFT code", "known_error": "In 25 pure metals the vacancy's energy was 0.3 eV from the measured one on average and up to 1.1 eV off; no alloy or metallic compound was checked, and of magnetic compounds only two oxides, whose O vacancies were 0.3 and 0.9 eV too high."}, "notes": ["It is in a supercell of 54 atoms that repeats every 10.7 Å.", "Its cell was run without spin, so no moment was looked for. The defect shifts the Fermi level of so small a cell, so the energy can lie 0.5 eV above a lone defect's.", "The 4f electrons of Sm are held in the core, so their moments are left out, and their number can't change beside a vacancy.", "In the compound the chemical potential of Sb is at most its element's, and wherever it is lower, the vacancy costs less by as much.", "The values leave out spin–orbit coupling.", "The remaining notes are on the crystal's structure and ground state.", "Sm is calculated as trivalent, with its 4f electrons held in the core, so their moment and levels are left out. Its PAW file is pslibrary's, regenerated with an added f projector that was set by agreement with VASP.", "The ground state's values with spin–orbit coupling are our DFT code's without it, plus the changes that VASP finds in r²SCAN, since our DFT code can't add it with our PAW files that hold 4f electrons in the core."], "caution": "The crystal's structure or ground state is in some doubt; see the notes after the results.", "values": {"formation_energy_with_its_atom_put_in_its_element_eV": 3.49, "the_same_with_no_atom_moved_eV": 3.74, "element_as": "rhombohedral Sb (space group R-3m)", "change_of_net_moment_without_4f_moments_muB": null}, "structure": {"cell": {"a": 4.567, "c": 7.279}, "sites": [["Li", "1a", 0, 0, 0], ["Li", "2d", "1/3", "2/3", 0.1463], ["Sm", "1b", 0, 0, 0.5], ["Sb", "2d", "1/3", "2/3", 0.7526]], "relaxed_in": "r²SCAN", "starting_structure": "a calculated one from the Materials Project"}, "ground_state": {"method": "r²SCAN", "program": "our DFT code", "energy_above_hull_meV_per_atom": 0, "magnetic_order_without_4f_moments": "none"}, "notes_on_the_results": {"notes": ["Relaxing moves the nearest atoms: 7 Li by between 0.18 Å inwards and 0.15 Å outwards; 3 Sm by 0.15 Å outwards.", "A learned potential (PET-OMat) gave DFT its first guess, and found no other low minimum by pushing the atoms around this vacancy.", "The remaining notes are on the crystal's structure and ground state.", "The ground state's bands, in r²SCAN, touch or overlap only slightly, and that functional can close a real gap."]}, "run_times": {"this_property": ["The learned potential PET-OMat, relaxations of a supercell with a vacancy (53 atoms, 1 defect position): 35 s on 16 vCPUs (AMD EPYC).", "Our DFT code, r²SCAN relaxation in a fixed cell, 2 runs (3×3×3 k-mesh): 33 s (53 atoms, 5 steps) and 55 s (54 atoms, 4 steps) on 16 vCPUs (AMD EPYC).", "Our DFT code, r²SCAN single point, 3 runs: from 24 s (53 atoms, 3×3×3 k-mesh) to 63 s (53 atoms, 175 k-points) on 16 vCPUs (AMD EPYC), summing to 1.9 min.", "Our DFT code, r²SCAN single point (6 atoms, 243 k-points): 7 s on 4 vCPUs (AMD EPYC).", "Together these used 64 vCPU-minutes.", "Its runs, timed or not, include those on the perfect crystal, but not any shared ones behind its element's energy."]}}